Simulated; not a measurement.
{"formula": "Mg10Si3O14(OH)4", "space_group": "Pnnm", "property": "the elastic constants, and the bulk, shear and Young's moduli", "method": {"name": "small strains, starting from the crystal as relaxed in r²SCAN+D4", "program": "our DFT code", "run_in": "r²SCAN+D4", "as_run": ["Our DFT code strained the relaxed crystal, in r²SCAN+D4."], "in_general": "The cell is strained slightly along each independent direction, its atoms are relaxed, and the elastic constants are read from the stresses, in the ground state's own method and magnetic order. The moduli are Hill's means for a dense polycrystal at 0 K. They say how a perfect crystal gives at first, and nothing of when it yields or breaks. Our DFT code, VASP or ABINIT gives the forces and stresses, and our own scripts fit the constants to them. Outside our DFT code they also relax the atoms, and they correct VASP's stress for its cutoff."}, "notes": ["Our DFT code strained the relaxed crystal, in r²SCAN+D4."], "structure": {"cell": {"a": 5.084, "b": 13.941, "c": 8.697}, "sites": [["Mg", "4e", 0, 0, 0.3417], ["Mg", "4f", 0, 0.5, 0.3215], ["Mg", "4g", 0.332, 0.1737, 0], ["Mg", "8h", 0.1577, 0.8234, 0.176], ["H", "8h", 0.0783, 0.1911, 0.3976], ["Si", "2a", 0, 0, 0], ["Si", "4g", 0.0145, 0.3763, 0], ["O", "4g", 0.0075, 0.2584, 0], ["O", "4g", 0.2935, 0.5857, 0], ["O", "4g", 0.3047, 0.921, 0], ["O", "8h", 0.0182, 0.2474, 0.3413], ["O", "8h", 0.145, 0.0734, 0.1454], ["O", "8h", 0.1683, 0.4136, 0.1567]], "relaxed_in": "r²SCAN+D4", "starting_structure": "a published one from the Crystallography Open Database, whose coordinates are uncertain"}, "values": {"bulk_modulus_in_GPa": 155, "shear_modulus_in_GPa": 102, "Young's_modulus_in_GPa": 250}, "notes_on_the_results": {"notes": ["Elastic constants in GPa (atoms relaxed under strains of about 1%, x along a and y in the plane of a and b): C₁₁ = 288, C₁₂ = 70.8, C₁₃ = 96.2, C₂₂ = 317, C₂₃ = 78.1, C₃₃ = 296, C₄₄ = 94.9, C₅₅ = 102, C₆₆ = 94.9.", "A polycrystal, by Hill's mean: bulk modulus 155 GPa, shear modulus 102 GPa, Young's modulus 250 GPa, Poisson's ratio 0.23.", "A scan of these strained cells with the program dftd4 found no sharp step in D4."]}, "run_times": {"this_calculation": ["Our DFT code, r²SCAN+D4 relaxation in a fixed cell for the elastic constants, 7 runs (70 atoms, 36 k-points): from 18 s (1 step) to 45 s (5 steps) on 16 vCPUs (AMD EPYC), summing to 4.4 min.", "dftd4, D4 dispersion coefficients under strain (70 atoms): 3 s on 4 vCPUs (Intel Xeon).", "Together these used 71 vCPU-minutes."]}}